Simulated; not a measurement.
{"material": "amorphous Mg₀.₉Sr₀.₁O₀.₇₃N₀.₁₈ on GaN", "family": "amorphous insulators on GaN and silicon carbide", "design": {"channel": "GaN", "host": "Mg", "guest": "Sr", "share": 0.1, "nitrogen": 0.2}, "what": "one cell of amorphous Mg₀.₉Sr₀.₁O₀.₇₃N₀.₁₈", "formula": "Mg62Sr7N12O51", "method": "Quenched from the melt with the learned potential PET-MAD, which also gave the vibrations, and relaxed with its cell in r²SCAN (our DFT code). The gap with vibrations is from one snapshot, so its difference from the gap at rest is noisy. A gap is at Γ. It passes over one filled level for every 20 anions, and up to as many empty ones that are spread over fewer than ten atoms. The optical permittivity is from r²SCAN in VASP.", "check_against_measurements": {"summary": "Barriers for holes were compared with 18 photoemission values from three groups, mostly of simple oxides on GaN. A change of insulator within one group's values was 0.63 eV off, against 1.03 eV for predicting no change, but among the metal oxides alone it was hardly better than predicting no change. Barriers for electrons failed the same check (1.6 eV off, no better than no change), and oxynitrides, the interface's own dipole and the other properties are unchecked.", "properties": {"barrier for holes": {"bar": "missed, with an error in a change of 0.63 eV, where 0.5 was allowed and predicting no change gives 1.03", "least_change_taken_as_resolved": "0.65 eV"}}, "failed": {"barrier for electrons": "an error in a change of 1.63 eV, against a bar of 0.50 and 1.60 for predicting no change"}}, "known_limit": "Against 12 measured cases on GaN and SiC, ten of this method's conduction edges were within about 0.8 eV, as often high as low. MgO's was about 3 eV too low, and that of an oxide of Al and Ti 1.5 eV too high. So a change in the barrier for electrons between insulators was no better than predicting none.", "caveats": ["By our own rule, a cell is partly crystallised if its cations' strongest Bragg peak is over half a perfect crystal's. Glassy ones have 0.15 to 0.4 of it, and some lie between.", "The hybrid's gaps of these glasses can miss those of real films by about 2 eV either way. Silica's is 9.9 eV against a measured 8.9 (Afanas'ev and Stesmans, 2000), and MgO's barriers on GaN are 2.3 eV for holes and 0.1 for electrons, against a measured 1.2 and 2.8 (Supardan and colleagues, 2019)."], "quench_ps": 13.8, "partly_crystallised": false, "density_g_cm3": 3.045, "optical_permittivity_zz": 3.421, "gap_ev": {"r2scan": 2.229, "hse06": 2.939, "dielectric_dependent_pbe0": 3.982, "dielectric_dependent_pbe0_with_vibrations": 3.654}, "cations": {"Mg": {"anions_around": 4.161, "median_bond_angstrom": 2.037}, "Sr": {"anions_around": 6.0, "median_bond_angstrom": 2.592}}, "largest_force_left_ev_angstrom": 0.029, "structure_from_learned_potential": {"lattice_angstrom": [[11.921, 0.0, 0.0], [0.0, 11.921, 0.0], [0.0, 0.0, 11.921]], "sites_fractional": [["Mg", 0.4346, 0.8013, 0.3504], ["Mg", 0.1629, 0.414, 0.5051], ["Mg", 0.7673, 0.0228, 0.1691], ["O", 0.7071, 0.4632, 0.019], ["O", 0.6018, 0.9702, 0.9054], ["Mg", 0.9699, 0.4449, 0.3272], ["Mg", 0.0329, 0.0249, 0.3172], ["Mg", 0.6351, 0.8931, 0.5085], ["Mg", 0.1079, 0.044, 0.5451], ["O", 0.5572, 0.5146, 0.8115], ["O", 0.8885, 0.0997, 0.8563], ["Mg", 0.2465, 0.9366, 0.3876], ["O", 0.0378, 0.9667, 0.98], ["O", 0.7948, 0.911, 0.5304], ["O", 0.6617, 0.897, 0.157], ["N", 0.3505, 0.1941, 0.0673], ["O", 0.0614, 0.7061, 0.9382], ["O", 0.9995, 0.5745, 0.7033], ["Mg", 0.2519, 0.6051, 0.6524], ["Mg", 0.5507, 0.3912, 0.017], ["Mg", 0.0009, 0.5772, 0.5354], ["O", 0.2789, 0.034, 0.5244], ["Mg", 0.2561, 0.9301, 0.1601], ["O", 0.1834, 0.7596, 0.665], ["O", 0.2674, 0.764, 0.379], ["Mg", 0.1527, 0.2146, 0.7047], ["Mg", 0.0248, 0.7438, 0.6915], ["O", 0.4656, 0.89, 0.4899], ["O", 0.1286, 0.0453, 0.7197], ["Mg", 0.2971, 0.9861, 0.6845], ["N", 0.9635, 0.1141, 0.462], ["Mg", 0.2081, 0.2157, 0.3725], ["O", 0.113, 0.3561, 0.3435], ["Mg", 0.1894, 0.7093, 0.2409], ["Mg", 0.6412, 0.6007, 0.9246], ["Mg", 0.438, 0.6278, 0.8166], ["Mg", 0.7437, 0.308, 0.0966], ["Mg", 0.2203, 0.2966, 0.0288], ["O", 0.1625, 0.5821, 0.5014], ["O", 0.4908, 0.6483, 0.3171], ["Mg", 0.0827, 0.5708, 0.8465], ["Mg", 0.573, 0.9534, 0.2761], ["O", 0.6148, 0.8398, 0.6655], ["O", 0.7899, 0.38, 0.7792], ["Mg", 0.283, 0.538, 0.0126], ["Mg", 0.9289, 0.6782, 0.263], ["O", 0.0602, 0.2292, 0.0139], ["Sr", 0.5749, 0.0635, 0.7139], ["O", 0.9736, 0.7333, 0.5319], ["Mg", 0.2579, 0.7729, 0.8152], ["Mg", 0.4552, 0.7958, 0.62], ["Mg", 0.9228, 0.8603, 0.4447], ["O", 0.9291, 0.0504, 0.1886], ["Mg", 0.6529, 0.2508, 0.5537], ["Mg", 0.8309, 0.4922, 0.8968], ["Mg", 0.9951, 0.2649, 0.5317], ["O", 0.8782, 0.3757, 0.1876], ["Mg", 0.4069, 0.3324, 0.1959], ["O", 0.7677, 0.1462, 0.0503], ["N", 0.9882, 0.4645, 0.9437], ["Mg", 0.8369, 0.0594, 0.5587], ["O", 0.427, 0.6328, 0.6376], ["O", 0.6925, 0.3164, 0.4115], ["Mg", 0.9484, 0.1089, 0.0273], ["N", 0.3983, 0.952, 0.2642], ["O", 0.6607, 0.0957, 0.2748], ["Mg", 0.9536, 0.8907, 0.1295], ["Sr", 0.7817, 0.7298, 0.6583], ["O", 0.5452, 0.1257, 0.5277], ["Mg", 0.8489, 0.2242, 0.7622], ["Mg", 0.5586, 0.829, 0.8142], ["O", 0.6315, 0.8184, 0.3645], ["Mg", 0.6574, 0.8385, 0.0122], ["Mg", 0.0539, 0.3243, 0.8714], ["O", 0.1892, 0.0672, 0.2794], ["O", 0.0661, 0.5854, 0.2449], ["O", 0.3392, 0.4598, 0.2851], ["Mg", 0.7602, 0.4698, 0.4445], ["O", 0.9259, 0.836, 0.7744], ["N", 0.2276, 0.289, 0.8462], ["O", 0.7811, 0.6472, 0.8589], ["O", 0.1144, 0.8369, 0.1699], ["Mg", 0.2855, 0.4267, 0.7767], ["Sr", 0.8385, 0.2085, 0.3211], ["N", 0.9304, 0.4261, 0.4994], ["O", 0.666, 0.5778, 0.5355], ["O", 0.7509, 0.1608, 0.651], ["O", 0.585, 0.3043, 0.1606], ["Sr", 0.3893, 0.2647, 0.5605], ["Mg", 0.5746, 0.2323, 0.3244], ["Mg", 0.6372, 0.6519, 0.3905], ["O", 0.8941, 0.8375, 0.2819], ["N", 0.2886, 0.8914, 0.9907], ["Mg", 0.4223, 0.5684, 0.1959], ["Mg", 0.3956, 0.7676, 0.0398], ["Mg", 0.9146, 0.4313, 0.6795], ["Mg", 0.4282, 0.0485, 0.4438], ["O", 0.5506, 0.2707, 0.9019], ["O", 0.3029, 0.6624, 0.1261], ["Mg", 0.3432, 0.1145, 0.2238], ["Mg", 0.1313, 0.8331, 0.0067], ["Mg", 0.7417, 0.7844, 0.2499], ["Sr", 0.1955, 0.08, 0.9326], ["O", 0.5579, 0.3539, 0.6376], ["Sr", 0.5551, 0.125, 0.0647], ["O", 0.8198, 0.8891, 0.0046], ["Mg", 0.89, 0.7563, 0.9228], ["O", 0.4199, 0.4629, 0.068], ["Mg", 0.5561, 0.521, 0.6407], ["Mg", 0.9904, 0.9777, 0.8154], ["O", 0.1674, 0.4389, 0.0877], ["Mg", 0.0243, 0.5942, 0.0607], ["Mg", 0.7642, 0.0238, 0.9259], ["Sr", 0.3655, 0.5668, 0.4459], ["N", 0.5357, 0.7284, 0.9511], ["Mg", 0.1861, 0.4631, 0.2457], ["O", 0.8818, 0.6661, 0.0998], ["N", 0.3934, 0.2201, 0.3464], ["Mg", 0.3902, 0.2278, 0.8913], ["O", 0.1656, 0.2466, 0.541], ["Mg", 0.624, 0.3638, 0.7873], ["Mg", 0.1442, 0.7572, 0.4955], ["Mg", 0.4089, 0.9596, 0.8931], ["N", 0.394, 0.8575, 0.7614], ["N", 0.268, 0.5861, 0.8387], ["Mg", 0.7898, 0.5331, 0.1541], ["N", 0.7819, 0.5962, 0.3116], ["O", 0.3797, 0.0927, 0.7969], ["O", 0.289, 0.4388, 0.6152], ["O", 0.0879, 0.9117, 0.4396], ["O", 0.9991, 0.2868, 0.7129], ["Mg", 0.0079, 0.3678, 0.0828]]}, "structure_after_r2scan": {"lattice_angstrom": [[11.753, -0.139, -0.195], [-0.139, 12.309, 0.019], [-0.195, 0.019, 11.708]], "sites_fractional": [["Mg", 0.4148, 0.8175, 0.3226], ["Mg", 0.225, 0.4411, 0.4815], ["Mg", 0.7661, 0.0102, 0.1797], ["O", 0.6948, 0.4435, 0.015], ["O", 0.5698, 0.982, 0.9316], ["Mg", 0.9362, 0.4376, 0.3394], ["Mg", 0.0235, 0.0458, 0.3314], ["Mg", 0.6802, 0.8935, 0.5228], ["Mg", 0.1221, 0.0387, 0.5349], ["O", 0.5278, 0.4998, 0.8064], ["O", 0.8721, 0.0811, 0.8616], ["Mg", 0.228, 0.9432, 0.3443], ["O", 0.011, 0.9476, 0.9894], ["O", 0.8364, 0.9371, 0.539], ["O", 0.6767, 0.8748, 0.165], ["N", 0.325, 0.1108, 0.0191], ["O", 0.0233, 0.7033, 0.965], ["O", 0.0178, 0.5765, 0.7155], ["Mg", 0.2318, 0.6311, 0.6785], ["Mg", 0.5458, 0.3691, 0.0502], ["Mg", 0.0188, 0.5615, 0.5482], ["O", 0.2891, 0.0239, 0.4924], ["Mg", 0.2914, 0.9356, 0.1018], ["O", 0.1647, 0.7821, 0.6611], ["O", 0.2628, 0.7725, 0.3723], ["Mg", 0.1977, 0.2418, 0.7044], ["Mg", 0.0104, 0.7403, 0.6804], ["O", 0.5148, 0.8934, 0.4477], ["O", 0.1557, 0.0798, 0.6913], ["Mg", 0.3165, 0.0489, 0.6556], ["N", 0.996, 0.1501, 0.4599], ["Mg", 0.1521, 0.2293, 0.381], ["O", 0.0918, 0.3792, 0.3482], ["Mg", 0.1858, 0.717, 0.2266], ["Mg", 0.6297, 0.5877, 0.9261], ["Mg", 0.4421, 0.6376, 0.799], ["Mg", 0.7512, 0.288, 0.0777], ["Mg", 0.2197, 0.247, 0.0324], ["O", 0.1797, 0.5878, 0.5217], ["O", 0.4992, 0.6793, 0.3056], ["Mg", 0.0887, 0.5852, 0.8739], ["Mg", 0.6117, 0.9167, 0.3083], ["O", 0.6224, 0.8339, 0.6629], ["O", 0.8053, 0.3602, 0.8121], ["Mg", 0.2773, 0.4815, 0.0123], ["Mg", 0.9375, 0.6603, 0.3354], ["O", 0.0502, 0.2198, 0.0055], ["Sr", 0.5645, 0.1138, 0.7222], ["O", 0.9745, 0.7111, 0.5001], ["Mg", 0.2904, 0.8306, 0.7633], ["Mg", 0.4631, 0.8532, 0.6022], ["Mg", 0.9055, 0.8496, 0.4289], ["O", 0.9268, 0.036, 0.1977], ["Mg", 0.6716, 0.2419, 0.5543], ["Mg", 0.8375, 0.4782, 0.9219], ["Mg", 0.0155, 0.2957, 0.5467], ["O", 0.8759, 0.3613, 0.1844], ["Mg", 0.3601, 0.3594, 0.2335], ["O", 0.7664, 0.1274, 0.0604], ["N", 0.0072, 0.4679, 0.9753], ["Mg", 0.8789, 0.0801, 0.5639], ["O", 0.387, 0.7155, 0.6617], ["O", 0.6914, 0.3139, 0.4126], ["Mg", 0.9379, 0.0986, 0.032], ["N", 0.3899, 0.9648, 0.2473], ["O", 0.6646, 0.0728, 0.291], ["Mg", 0.9939, 0.8966, 0.1543], ["Sr", 0.7537, 0.69, 0.6629], ["O", 0.5469, 0.1322, 0.5178], ["Mg", 0.8682, 0.2167, 0.7742], ["Mg", 0.5551, 0.8552, 0.8088], ["O", 0.7194, 0.8007, 0.3878], ["Mg", 0.6253, 0.8348, 0.0157], ["Mg", 0.0728, 0.3429, 0.8807], ["O", 0.1684, 0.0982, 0.282], ["O", 0.0592, 0.5993, 0.2411], ["O", 0.3205, 0.485, 0.3337], ["Mg", 0.7445, 0.4612, 0.4585], ["O", 0.8996, 0.7963, 0.7695], ["N", 0.2477, 0.3277, 0.8743], ["O", 0.7694, 0.6021, 0.8423], ["O", 0.1534, 0.8575, 0.1601], ["Mg", 0.3392, 0.4417, 0.7815], ["Sr", 0.8274, 0.2082, 0.319], ["N", 0.9127, 0.4313, 0.5208], ["O", 0.6241, 0.5627, 0.5272], ["O", 0.7768, 0.1632, 0.6468], ["O", 0.6178, 0.281, 0.1684], ["Sr", 0.4074, 0.2741, 0.5323], ["Mg", 0.5763, 0.2293, 0.322], ["Mg", 0.6506, 0.6526, 0.385], ["O", 0.9214, 0.802, 0.2637], ["N", 0.2761, 0.8646, 0.9391], ["Mg", 0.4109, 0.5776, 0.2101], ["Mg", 0.3449, 0.7128, 0.9808], ["Mg", 0.9152, 0.4312, 0.6996], ["Mg", 0.4408, 0.0455, 0.4159], ["O", 0.5454, 0.2628, 0.9193], ["O", 0.2819, 0.6348, 0.1202], ["Mg", 0.3176, 0.1174, 0.2199], ["Mg", 0.1201, 0.8249, 0.9898], ["Mg", 0.772, 0.7496, 0.2119], ["Sr", 0.1431, 0.059, 0.8877], ["O", 0.5876, 0.3275, 0.6584], ["Sr", 0.5385, 0.1085, 0.1008], ["O", 0.7711, 0.872, 0.9434], ["Mg", 0.853, 0.7244, 0.9218], ["O", 0.4261, 0.4526, 0.1076], ["Mg", 0.5392, 0.4742, 0.6377], ["Mg", 0.9011, 0.9253, 0.8548], ["O", 0.2032, 0.3742, 0.1331], ["Mg", 0.9835, 0.6024, 0.0838], ["Mg", 0.7307, 0.0278, 0.9332], ["Sr", 0.3923, 0.6207, 0.4762], ["N", 0.5242, 0.7246, 0.9268], ["Mg", 0.1713, 0.4831, 0.2514], ["O", 0.8162, 0.6448, 0.082], ["N", 0.4025, 0.2249, 0.3174], ["Mg", 0.3843, 0.2256, 0.8821], ["O", 0.1921, 0.2943, 0.5414], ["Mg", 0.6328, 0.363, 0.8174], ["Mg", 0.1437, 0.7694, 0.4899], ["Mg", 0.3982, 0.9818, 0.9055], ["N", 0.4173, 0.9452, 0.7368], ["N", 0.2761, 0.5877, 0.8532], ["Mg", 0.7674, 0.5059, 0.1634], ["N", 0.7906, 0.5657, 0.3223], ["O", 0.3681, 0.189, 0.7183], ["O", 0.3685, 0.4632, 0.6108], ["O", 0.0754, 0.9176, 0.4263], ["O", 0.0169, 0.2955, 0.7257], ["Mg", 0.024, 0.3533, 0.1026]]}, "run_times": ["r²SCAN and HSE06 on the channel's crystal in our DFT code (4 atoms): 11 s on 16 vCPUs (Intel Xeon).", "melt, quench and vibrations of the glass with PET-MAD, 6 runs (132 atoms): 2,327 to 2,638 s each on 4 vCPUs (AMD EPYC).", "r²SCAN relaxation of the glass in our DFT code, 6 runs (132 atoms): 202 to 962 s each on 16 vCPUs (AMD EPYC, Intel Xeon).", "levels of the glass in our DFT code, once with HSE06 and twice with dielectric-dependent PBE0, 6 runs (132 atoms): 312 to 598 s each on 16 vCPUs (AMD EPYC, Intel Xeon).", "melt and quench of the insulator on the channel with PET-MAD, 10 runs (310 atoms): 748 to 3,201 s each on 16 vCPUs (AMD EPYC, Intel Xeon).", "r²SCAN relaxation of the stack in our DFT code, 10 runs (400 atoms): 369 to 1,045 s each on 16 vCPUs (AMD EPYC)."]}